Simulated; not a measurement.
{"formula": "CsLiInBr3", "space_group": "P2_1/m", "property": "relaxed structure and formation energy", "method": {"name": "r²SCAN+rVV10", "program": "dft"}, "notes": ["The hull is built from a list of measured and predicted phases of these elements, in the same method. Most of those were relaxed by a learned potential and then loosely by DFT, which in a few left the potential's cell as it was.", "A label such as Br1 counts that element's sites, in the structure's order.", "The formation energy is relative to bcc Cs, bcc Li, fcc In and solid Br₂.", "Our list of phases has no other structure of this formula, so none was compared.", "The gap of a halide in r²SCAN+rVV10 is typically 25 to 35% too narrow, by our tests."], "structure": {"cell": {"a": 10.134, "b": 4.439, "c": 10.238, "beta": 96.77}, "sites": [["Cs", "2e", 0.1937, 0.25, 0.1484], ["Li", "2e", 0.5931, 0.25, 0.0961], ["In", "2e", 0.1814, 0.25, 0.6222], ["Br", "2e", 0.5156, 0.25, 0.8475], ["Br", "2e", 0.8389, 0.25, 0.1349], ["Br", "2e", 0.8898, 0.25, 0.6054]], "relaxed_in": "r²SCAN+rVV10", "before_relaxation": {"source": "a calculated one from the Alexandria database", "space_group": "P2_1/m", "cell": {"a": 10.351, "b": 4.591, "c": 10.485, "beta": 99.19}, "sites": [["Cs", "2e", 0.2023, 0.25, 0.1632], ["Li", "2e", 0.5969, 0.25, 0.0897], ["In", "2e", 0.163, 0.25, 0.6386], ["Br", "2e", 0.5016, 0.25, 0.8475], ["Br", "2e", 0.8417, 0.25, 0.1193], ["Br", "2e", 0.8639, 0.25, 0.5899]]}}, "values": {"formation_energy_eV_per_atom": -1.459, "energy_above_hull_meV_per_atom": 69, "cohesive_energy_eV_per_atom": 3.04, "band_gap_eV": 3.2, "gap_is_direct": false, "least_direct_gap_eV": 3.23, "density_g_per_cm3": 3.59, "volume_Å3_per_atom": 38.11, "magnetic_order": "none", "dimensions_of_bonding": 3, "is_polar": false, "nearest_neighbours_Å": {"Li–Br": 2.48, "In–Br": 2.94, "Cs–Br": 3.54}, "neighbours": {"Cs": "7 Br at 3.54 to 3.68 Å", "Li": "4 Br (1 at 2.48 and 3 at 2.57 Å) [LiBr₄, with angles of 98, 110, 114 and 119°]", "In": "5 Br (1 at 2.94, 2 at 3.24 and 2 at 3.36 Å) [1 more Br at 3.87 Å]", "Br1": "3 Li at 2.57 Å and 2 Cs at 3.68 Å", "Br2": "1 Li at 2.48 Å, 2 In at 3.36 Å and 3 Cs (1 at 3.58 and 2 at 3.64 Å)", "Br3": "3 In (1 at 2.94 and 2 at 3.24 Å) and 2 Cs at 3.54 Å"}, "shortest_distances_of_other_pairs_Å": {"Li–Li": 3.39}, "lowest_mixture_of_other_formulas": [{"formula": "Cs2LiInBr6", "space_group": "P-3m1", "share_of_atoms": 0.556, "formation_energy_eV_per_atom": -1.644, "structure_is_from": "our own calculations"}, {"formula": "Cs3Li2Br5", "space_group": "Imm2", "share_of_atoms": 0.185, "formation_energy_eV_per_atom": -1.931, "structure_is_from": "the Materials Project"}, {"formula": "LiBr", "space_group": "Fm-3m", "share_of_atoms": 0.148, "formation_energy_eV_per_atom": -1.736, "structure_is_from": "the Materials Project"}, {"formula": "In", "share_of_atoms": 0.111}], "energy_above_that_mixture_meV_per_atom": 69}, "notes_on_the_results": {"notes": ["DFT reaches this structure both by itself and after a learned potential has taken the relaxation's first steps. No distortion of lower symmetry was looked for, except any that an order of spins or orbitals brings, so the crystal may be unstable against one.", "Through its 4 Br, Li shares edges with 2 Li, and corners with 2 Li (Li–Br–Li 119°) and 2 In. Through its 5 Br, In shares edges with 4 In, and corners with 2 Li. That count leaves out Cs.", "No moments survive from a start with parallel spins.", "The band gap is indirect, from a point near k = (0, 0.17, 0) to the zone-boundary point k = (0.5, 0, −0.5). The least direct gap lies at the zone-boundary point k = (0.5, 0, −0.5). Here k is in the reciprocal axes of the conventional cell."], "on_the_method": {"known_error": "On compounds with a large volume per atom in our tests, it missed measured formation enthalpies by 0.06 eV per atom and volumes by 1.7% on average. Its competing phases and elements may have used any of our builds. Put on one zero, their energies agreed within 0.13 meV per atom in nine of ten, but about one magnetic run in fifty ended in another state."}}, "run_times": {"relaxation_and_ground_state": ["The learned potential PET-MAD, first guess at the structure, which DFT may not use (12 atoms): 14 s on 4 vCPUs (Intel Xeon).", "r²SCAN+rVV10 single point, 2 runs (12 atoms, 24 k-points, spin-polarised): 37 to 40 s each on 4 vCPUs (Intel Xeon).", "r²SCAN+rVV10 relaxation, 2 runs (12 atoms): 8 s (90 k-points, 2 steps) and 21 s (24 k-points, 8 steps) on 16 vCPUs (Intel Xeon).", "r²SCAN+rVV10 relaxation (12 atoms, 12 k-points, 7 steps): 29 s on 4 vCPUs (Intel Xeon).", "r²SCAN+rVV10 single point with band energies, 2 runs (12 atoms, 24 k-points): 6 s (bands at 24 k-points) and 20 s (bands at 73 k-points) on 16 vCPUs (Intel Xeon).", "Together these used 23 vCPU-minutes."]}}